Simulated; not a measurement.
{"formula": "Mg2TaN3", "space_group": "C2/m", "property": "point defect", "of": {"defect": "interstitial H"}, "method": {"name": "r²SCAN supercell at one k-point, searched from several starting structures in PBEsol, corrected for its size, and set against HSE06's band edges", "program": "VASP 6.6.1, with our DFT code for the band edges and the permittivity, and pydefect 0.10.1 for the correction", "known_error": "Hydrogen's levels were 0.07 eV from measured ones on average in eight semiconductors; formation energies were 0.5 eV off for Schottky and Frenkel pairs, nearly all in halides, and a like calculation of neutral oxygen vacancies was 0.8 eV off."}, "notes": ["Charges from +1 to −1 were calculated, in a supercell of 96 atoms whose images lie 10.7 Å apart. There, at one mean-value k-point, away from Γ, VASP relaxed twelve defect structures with PBEsol, and then, with r²SCAN, the best at each charge that the defect held. A relaxation stops, often at its first step in the second functional, once it is predicted to gain under 4 meV more in the first or 8 meV in the second, and that gain is counted. One that runs out of steps may have up to 50 meV left. The size correction (after Kumagai and Oba) uses a static permittivity of 22 to 81 by axis.", "Only its likeliest places were calculated, so a lower one may have been missed. Only the nearest neighbours are listed, so longer bonds may be left out.", "The remaining notes are on the crystal's structure and ground state.", "The gap in r²SCAN is typically 20 to 30% too narrow, by our tests."], "caution": "Some of these results are doubtful; see the notes after them.", "structure": {"cell": {"a": 5.35, "b": 9.251, "c": 5.351, "beta": 109.64}, "sites": [["Mg", "2a", 0, 0, 0], ["Mg", "2d", 0, 0.5, 0.5], ["Mg", "4g", 0, 0.3372, 0], ["Ta", "4h", 0, 0.168, 0.5], ["N", "4i", 0.2308, 0, 0.7377], ["N", "8j", 0.2479, 0.1743, 0.2672]], "relaxed_in": "r²SCAN", "starting_structure": "a guess, made by putting other elements into another crystal's structure, and relaxing or resizing it with learned potentials"}, "values": {"host_band_gap_eV": 2.13, "stable_charges": [1, 0], "transition_levels": [{"charges": "+1/0", "above_valence_band_eV": 2.13, "below_conduction_band_eV": 0.0, "kind": "shallow donor"}], "formation_energy_with_fermi_level_at_valence_band_top_eV": {"+1": -0.19, "0": 1.94}, "formation_energy_with_fermi_level_in_mid_gap_eV": 0.87, "growth_for_these_energies": {"favours_the_defect": "most", "chemical_potentials_from_elements_at_0_K_eV": {"H": -0.71}, "in_equilibrium_with": ["H₂ gas at 1000 K and 1 bar"]}}, "ground_state": {"method": "r²SCAN", "program": "our DFT code", "energy_above_hull_meV_per_atom": 0, "magnetic_order": "none"}, "notes_on_the_results": {"notes": ["Aligned by the mean electrostatic potential, HSE06's valence-band top lies 0.52 eV below r²SCAN's, and its conduction-band bottom 0.08 eV above r²SCAN's, whose gap is 1.54 eV with the supercell's settings. These values leave out spin–orbit coupling, which narrows the ground state's gap by 0.03 eV. Unless it is said below, a deep level stays put while those edges move, so its depth changes by that edge's shift.", "The level (+1/0) is shallow: no deeper state of its electron was found by a search that began in PBEsol, and a hydrogen-like model with a calculated band mass of 0.42 free-electron masses binds it by under 0.01 eV.", "At a charge of +1, it has 1 N at 1.02 Å.", "With the Fermi level at the valence-band top, the formation energy is 5.06 eV at a charge of −1. By these runs that charge is never stable, and in a larger cell the defect may not keep it.", "H₂ is taken as no richer than at 1000 K and 1 bar, and all else is at 0 K. With the Fermi level less than 0.19 eV above the valence-band top its energy is below zero, so it would form until it had pushed the Fermi level back."]}, "run_times": {"this_property": ["Our DFT code, r²SCAN single point (12 atoms, 84 k-points): 6 s on 4 vCPUs (AMD EPYC).", "Our DFT code, HSE06 single point with band energies (12 atoms, 84 k-points, bands at 2 k-points): 51 s on 16 vCPUs (AMD EPYC).", "Our DFT code, r²SCAN single point with band energies (12 atoms, 180 k-points, bands at 4 k-points): 6 s on 4 vCPUs (AMD EPYC).", "Our DFT code, r²SCAN DFPT Γ-point phonons, permittivity and Born charges with their ground state (12 atoms, 5×5×5 k-mesh, further k-points of its own for the field's response): 26 s on 16 vCPUs (AMD EPYC).", "pydefect, finite-size charge corrections, 12 runs: 2 to 4 s each on 4 vCPUs (AMD EPYC), summing to 37 s.", "Its runs, timed or not, include those on the perfect crystal, and any on an element, but not those behind its hull of competing phases."]}}